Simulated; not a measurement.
{"formula": "CuAg3In", "space_group": "P-1", "property": "orbital make-up of the electronic states", "method": {"name": "r²SCAN, with Löwdin's projections of the states", "program": "our DFT code", "known_error": "In our tests on 61 crystals, our DFT code and VASP agreed within 0.05 eV on a centre and 1 point on a share nine times in ten, but another choice of orbitals often changes a share by 10 to 60% of itself, and typically moves a centre by 0.1 eV, or by 0.3 for an early metal's d and 0.7 for a metal's p."}, "notes": ["Our DFT code projects the states on free atoms' orbitals, made orthogonal by Löwdin's method, and our own script averages over energy, so counts and shares are approximate.", "A shell's centre is the mean energy of the middle 80% of its filled states, over all its element's atoms, and its marks are the means around their 10% and 90% points. Its count includes its share of the bonds, so a formally empty shell has one too.", "Energies are from the Fermi level, and states are counted down to −12 eV, or −17 for In 5s and In 5p. A shell may have gaps between its marks, so its centre is a mean and needn't be a level. Weight in a distant band can pull a mark far out, and the centre too.", "Densities of states are of both spins, and are converged to about 5%, except beside narrow peaks and in dips. Those at the Fermi level are averaged over about 0.1 eV, so beside a steep edge they take in its tail.", "These states are calculated without spin–orbit coupling, which would split In 5p."], "caution": "Some of these results are doubtful; see the notes after them.", "structure": {"cell": {"a": 5.175, "b": 5.918, "c": 5.991, "alpha": 103.75, "beta": 91.88, "gamma": 105.98}, "sites": [["Cu", "1a", 0, 0, 0], ["Cu", "1c", 0, 0.5, 0], ["Ag", "2i", 0.1968, 0.3937, 0.3754], ["Ag", "2i", 0.2039, 0.8932, 0.3743], ["Ag", "2i", 0.3689, 0.7917, 0.8067], ["In", "2i", 0.3628, 0.2847, 0.7946]], "relaxed_in": "r²SCAN", "starting_structure": "a calculated one from the Alexandria database"}, "values": {"filled_shells": {"Cu 3d": {"electrons_per_atom": 9.8, "centre_eV": -2.76, "lower_mark_eV": -4.0, "upper_mark_eV": -2.2}, "Ag 4d": {"electrons_per_atom": 9.8, "centre_eV": -5.1, "lower_mark_eV": -6.2, "upper_mark_eV": -3.7}, "In 5s": {"electrons_per_atom": 1.3, "centre_eV": -6.11, "lower_mark_eV": -8.7, "upper_mark_eV": -1.3}, "In 5p": {"electrons_per_atom": 2.7, "centre_eV": -3.46, "lower_mark_eV": -6.7, "upper_mark_eV": -0.5}}, "states_at_the_fermi_level_per_eV_per_atom": 0.26, "mean_states_per_eV_per_atom_in_ranges_from_the_fermi_level": {"−1.5 to 0 eV": 0.3, "−0.3 to 0 eV": 0.27, "0 to 0.3 eV": 0.26, "0 to 1.5 eV": 0.24}, "shares_at_the_fermi_level_percent": {"In 5p": 35, "Ag 4d": 10, "In 5s": 6, "Cu 3d": 6, "the rest": 43}, "states_at_the_fermi_level_per_eV_per_atom_of_its_element": {"Cu 3d": 0.077, "Ag 4d": 0.043, "In 5s": 0.082, "In 5p": 0.46}}, "ground_state": {"method": "r²SCAN", "program": "our DFT code", "energy_above_hull_meV_per_atom": 64, "magnetic_order": "none"}, "notes_on_the_results": {"notes": ["Within 1.5 eV of the Fermi level the density of states, per eV and atom and averaged over about 0.1 eV, is highest (0.35) at −1.35 eV. Within 1.5 eV of the Fermi level it is lowest (0.21) at +1.15 eV.", "The rest of the states lies in shells that aren't named, such as most elements' outer s, or in no orbital, as between the atoms. At the Fermi level it is so large that the named shells are a poor description. Most metals' empty p shells aren't projected on, so their neighbours' counts and shares take in part of that weight."]}, "run_times": {"this_property": ["Our DFT code, r²SCAN single point with density of states (10 atoms, 294 k-points, 1,872-point k-mesh for the density of states): 60 s on 16 vCPUs (AMD EPYC)."]}}